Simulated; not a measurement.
{"material": "amorphous SiO₂/largely crystalline HfO₂ with an oxide layer of 50% Ce and 50% Po", "family": "dipole layers between amorphous silica and largely crystalline hafnia", "design": {"dopant": "Ce", "codopant": "Po", "share": 50}, "added_cations_1e14_per_cm2": {"Ce": 3.63, "Po": 3.63}, "method": "Learned potentials made this structure. NEP89 quenched the two films, and PET-MAD relaxed them, and then, with every mass set to 25 u, melted the middle of the stack at 5000 K, held it at 3200 K for 4.5 ps, cooled it to 1400 K in 9 ps and then to 100 K, and relaxed it. r²SCAN at 500 eV (PAW, Γ point, dipole correction) then relaxed it for up to 12 steps, towards 0.12 eV/Å. Atoms tagged 0 stayed where the potentials put them, and those tagged 2 moved as one body. The undoped stacks' and crystalline oxides' values were calculated beforehand in the DFT code, with the same PAW files. A threshold shift is the vacuum step of a blank, which is the same stack with a layer of HfO₂, less this stack's.", "check_against_measurements": "This method missed its check: for six elements, differences between mean shifts were 0.32 V off, where 0.25 was allowed and predicting no change gives 0.44. That supports a large change's direction, and not its size. The other quantities are unchecked. No measured shift was compared for Ce. No measured shift was compared for Po.", "limits": "There is no silicon channel, gate metal or fixed charge, and the layer was put at the interface by hand. The potentials have no explicit long-range electrostatics. PET-MAD's energies favour large dipoles more than r²SCAN's do, so it probably exaggerates differences between layers. The slab's free faces can set its gap. The melt's height is fixed by an assumed volume for each oxide, which the added thickness mostly repeats.", "note": "This is one small glass. Its step scatters from glass to glass by 0.6 to 1.2 V, depending on the layer, so only the mean of many is a prediction. A state's shares are as the DFT code divides it among the atoms, and another division would give other shares.", "zero_of_the_shifts": "The blank only adds HfO₂ to HfO₂, which should shift nothing, yet its vacuum step lies 0.26 ± 0.05 V from that of the stack with no layer, for an unknown cause. So the zero of these shifts is unsure by about that much, and those from the blank were mostly more negative than the measured ones.", "threshold_shift_of_all_cells_V": {"mean": -0.741, "standard_error": 0.06, "cells": 122, "mean_from_the_stack_with_no_layer": -0.474}, "r2SCAN": {"vacuum_step_hafnia_less_silica_eV": -2.548, "slab_gap_eV": 1.443, "highest_filled_state_shares": {"Si": 0.02, "O": 0.93, "Hf": 0.01, "Ce": 0.03, "Po": 0.01}, "lowest_empty_state_shares": {"Si": 0.0, "O": 0.04, "Hf": 0.0, "Ce": 0.95, "Po": 0.0}, "threshold_shift_V": 0.854, "largest_force_left_eV_per_angstrom": 0.111, "dopants": {"Ce": {"effective_coordination_number": 5.22, "oxygen_bond_angstrom": 2.24, "share_of_its_oxygens_on_Si": 0.32, "share_of_its_oxygens_on_Hf": 0.77}, "Po": {"effective_coordination_number": 3.54, "oxygen_bond_angstrom": 2.066, "share_of_its_oxygens_on_Si": 0.31, "share_of_its_oxygens_on_Hf": 0.62}}, "Si_O_Si_bridges": 39, "oxygens_on_one_Si": 18, "O_O_bonds": 0}, "structure_from_the_learned_potentials": {"cell_angstrom": [10.5, 10.5, 30.0], "elements": "Si O O O O O Si O O O O O Si Si O Si O O O Si O O O Si O Si Si Si O O Si Si O Si Si Si O O O Si Si O Si O O Si O O O O O Si O Si O O O O Si O Si O Si O O O O O O O O O O O O O O O Hf Hf O O O O O Hf Hf Hf Hf O O O O O O O Hf O Hf Hf O Hf O Hf Hf O O O O O Hf O O O O O O Hf O O O Hf O O Hf Hf O Hf O O Hf O Hf Hf O Hf O O O O O O Hf Hf O O O O O O O O O O O O Ce O Ce Po Po Ce Ce Po O O O Po", "tags": "110111110011111110000100100001110110001000001000001010101010001011100111111222121221212111212211212222212221112112122112121111122212212211122211111111111111111111111111", "positions_angstrom": [[10.428, 1.521, 12.073], [0.548, 5.562, 20.17], [5.498, 1.942, 8.065], [2.295, 6.045, 11.099], [1.611, 9.371, 16.992], [3.572, 7.997, 10.042], [2.496, 6.856, 9.708], [8.874, 3.612, 18.835], [8.62, 5.064, 6.965], [3.021, 6.167, 8.271], [6.102, 1.413, 11.84], [9.92, 5.403, 11.392], [4.899, 8.704, 10.567], [10.206, 4.605, 12.783], [0.92, 7.581, 13.044], [4.399, 6.664, 17.133], [7.31, 5.63, 11.847], [2.45, 4.68, 6.062], [6.457, 4.384, 8.294], [3.416, 8.642, 6.526], [3.221, 0.674, 7.705], [8.329, 5.948, 9.435], [1.993, 8.897, 7.322], [6.089, 3.212, 7.242], [8.746, 10.147, 18.726], [8.752, 9.887, 7.587], [2.376, 6.126, 6.756], [6.188, 8.374, 8.077], [5.011, 3.895, 6.239], [3.912, 2.026, 10.213], [1.982, 6.45, 12.674], [6.463, 1.988, 13.33], [9.232, 0.253, 6.288], [8.577, 6.243, 10.988], [8.374, 8.76, 17.908], [0.744, 7.982, 7.848], [3.233, 3.182, 8.057], [9.786, 8.64, 7.76], [1.06, 7.546, 9.373], [7.53, 5.58, 8.081], [8.826, 3.444, 6.866], [0.48, 1.343, 7.905], [0.002, 1.269, 6.345], [3.533, 9.895, 5.496], [1.228, 5.03, 13.3], [3.462, 3.5, 6.458], [7.404, 2.807, 6.395], [4.726, 8.61, 7.459], [8.807, 0.345, 8.906], [3.287, 2.171, 5.551], [9.003, 5.209, 13.757], [3.953, 1.818, 8.606], [2.606, 9.304, 14.149], [2.821, 0.724, 6.098], [10.094, 3.038, 12.543], [9.991, 2.781, 5.938], [7.409, 3.261, 13.087], [9.069, 2.975, 8.408], [7.461, 4.858, 13.265], [6.768, 6.92, 7.659], [9.789, 1.638, 8.965], [0.836, 6.633, 6.918], [4.678, 0.992, 11.195], [7.237, 9.408, 7.413], [7.799, 1.924, 16.882], [10.475, 1.703, 10.43], [10.5, 1.745, 17.543], [3.229, 7.18, 5.845], [1.272, 0.677, 5.584], [8.735, 7.83, 11.32], [10.459, 3.581, 15.174], [6.182, 8.26, 9.686], [8.637, 5.327, 20.767], [3.496, 5.284, 20.785], [4.84, 7.485, 15.864], [9.899, 5.34, 24.455], [1.842, 5.346, 24.494], [7.41, 3.598, 22.686], [9.4, 3.275, 16.774], [0.694, 0.091, 24.075], [9.24, 0.448, 12.353], [9.937, 3.59, 22.498], [1.844, 8.84, 24.494], [8.22, 5.117, 16.865], [4.644, 5.352, 24.436], [9.955, 10.369, 20.346], [3.275, 8.845, 22.96], [10.058, 3.734, 20.43], [1.513, 4.734, 15.531], [1.272, 3.043, 19.772], [4.646, 1.852, 24.438], [3.462, 8.9, 20.741], [9.936, 7.092, 22.498], [4.685, 7.097, 22.478], [9.052, 1.736, 20.641], [8.82, 8.844, 20.994], [8.527, 5.348, 22.982], [6.214, 1.825, 20.607], [8.527, 1.848, 22.982], [0.695, 7.093, 24.077], [7.412, 7.1, 22.687], [5.935, 0.1, 24.07], [4.644, 8.849, 24.434], [6.249, 0.414, 16.266], [0.696, 3.592, 24.077], [2.156, 0.092, 22.676], [4.684, 3.595, 22.482], [4.798, 1.804, 16.53], [6.102, 0.508, 18.418], [7.05, 9.036, 16.967], [5.937, 3.599, 24.069], [5.813, 6.256, 17.862], [6.071, 5.344, 20.405], [7.084, 5.35, 24.499], [3.667, 1.857, 20.859], [2.159, 3.595, 22.68], [9.9, 8.848, 24.454], [4.484, 8.279, 14.021], [5.036, 2.598, 13.89], [1.846, 1.841, 24.494], [9.385, 8.164, 16.798], [5.937, 7.1, 24.067], [6.072, 9.041, 20.352], [4.809, 10.143, 15.0], [7.403, 5.196, 18.778], [2.289, 9.074, 18.799], [3.578, 0.077, 18.654], [3.276, 1.845, 22.962], [7.087, 1.851, 24.504], [7.409, 0.101, 22.688], [4.873, 0.218, 20.224], [7.084, 8.851, 24.5], [3.275, 5.347, 22.962], [7.485, 1.78, 18.977], [2.156, 7.095, 22.675], [8.527, 8.851, 22.981], [0.559, 8.448, 19.77], [1.124, 6.655, 15.746], [3.676, 3.554, 18.732], [4.683, 0.098, 22.481], [9.904, 1.842, 24.451], [9.935, 0.088, 22.495], [9.709, 7.121, 20.398], [4.929, 3.493, 20.345], [3.514, 7.371, 18.361], [6.595, 8.114, 14.122], [6.494, 5.363, 14.44], [1.232, 0.341, 19.565], [4.849, 10.276, 10.162], [3.351, 6.652, 13.512], [5.144, 8.534, 12.121], [7.063, 0.925, 14.376], [6.342, 3.486, 18.71], [3.441, 5.405, 16.738], [3.73, 0.476, 12.372], [2.94, 3.347, 15.232], [2.305, 5.117, 18.95], [0.877, 4.346, 17.429], [5.132, 7.292, 20.282], [8.017, 9.271, 12.642], [2.966, 0.807, 14.178], [0.66, 8.492, 15.121], [7.546, 7.04, 15.593], [4.862, 3.63, 15.731], [9.069, 8.585, 14.195], [8.231, 7.371, 18.913], [1.214, 1.033, 12.925], [1.92, 1.775, 18.239]]}, "structure_after_r2SCAN": {"cell_angstrom": [10.5, 10.5, 30.0], "elements": "Si O O O O O Si O O O O O Si Si O Si O O O Si O O O Si O Si Si Si O O Si Si O Si Si Si O O O Si Si O Si O O Si O O O O O Si O Si O O O O Si O Si O Si O O O O O O O O O O O O O O O Hf Hf O O O O O Hf Hf Hf Hf O O O O O O O Hf O Hf Hf O Hf O Hf Hf O O O O O Hf O O O O O O Hf O O O Hf O O Hf Hf O Hf O O Hf O Hf Hf O Hf O O O O O O Hf Hf O O O O O O O O O O O O Ce O Ce Po Po Ce Ce Po O O O Po", "tags": "110111110011111110000100100001110110001000001000001010101010001011100111111222121221212111212211212222212221112112122112121111122212212211122211111111111111111111111111", "positions_angstrom": [[10.273, 1.456, 12.068], [0.296, 5.415, 20.091], [5.498, 1.942, 8.065], [2.178, 5.928, 11.049], [1.433, 9.353, 16.876], [3.544, 7.884, 10.109], [2.449, 6.793, 9.699], [8.645, 3.469, 18.733], [8.62, 5.064, 6.965], [3.021, 6.167, 8.271], [5.981, 1.264, 11.848], [9.782, 5.365, 11.431], [4.839, 8.684, 10.541], [10.03, 4.53, 12.799], [0.782, 7.482, 12.964], [4.183, 6.56, 17.056], [7.153, 5.529, 11.782], [2.45, 4.68, 6.062], [6.457, 4.384, 8.294], [3.416, 8.642, 6.526], [3.221, 0.674, 7.705], [8.31, 5.95, 9.436], [1.993, 8.897, 7.322], [6.089, 3.212, 7.242], [8.569, 10.007, 18.604], [8.752, 9.887, 7.587], [2.376, 6.126, 6.756], [6.188, 8.374, 8.077], [5.011, 3.895, 6.239], [3.894, 2.051, 10.206], [1.846, 6.345, 12.604], [6.326, 1.886, 13.314], [9.232, 0.253, 6.288], [8.45, 6.202, 11.0], [8.197, 8.622, 17.798], [0.744, 7.982, 7.848], [3.233, 3.182, 8.057], [9.786, 8.64, 7.76], [1.044, 7.541, 9.374], [7.53, 5.58, 8.081], [8.826, 3.444, 6.866], [0.48, 1.343, 7.905], [0.002, 1.269, 6.345], [3.533, 9.895, 5.496], [1.077, 4.949, 13.271], [3.462, 3.5, 6.458], [7.404, 2.807, 6.395], [4.726, 8.61, 7.459], [8.807, 0.345, 8.906], [3.287, 2.171, 5.551], [8.791, 5.17, 13.739], [3.953, 1.818, 8.606], [2.476, 9.198, 14.045], [2.821, 0.724, 6.098], [9.899, 2.973, 12.527], [9.991, 2.781, 5.938], [7.257, 3.17, 13.071], [9.069, 2.975, 8.408], [7.26, 4.768, 13.206], [6.768, 6.92, 7.659], [9.789, 1.638, 8.965], [0.836, 6.633, 6.918], [4.546, 0.94, 11.168], [7.237, 9.408, 7.413], [7.584, 1.808, 16.795], [10.455, 1.672, 10.445], [10.337, 1.65, 17.411], [3.229, 7.18, 5.845], [1.272, 0.677, 5.584], [8.558, 7.771, 11.394], [10.241, 3.553, 15.077], [6.158, 8.29, 9.693], [8.383, 5.196, 20.648], [3.25, 5.138, 20.68], [4.607, 7.434, 15.823], [9.637, 5.198, 24.347], [1.58, 5.203, 24.386], [7.148, 3.455, 22.578], [9.209, 3.143, 16.679], [0.432, -0.052, 23.967], [9.074, 0.382, 12.274], [9.674, 3.447, 22.39], [1.581, 8.697, 24.386], [8.006, 4.992, 16.786], [4.382, 5.209, 24.328], [9.729, 10.227, 20.245], [3.012, 8.702, 22.852], [9.813, 3.601, 20.333], [1.346, 4.647, 15.458], [1.032, 2.925, 19.696], [4.383, 1.709, 24.33], [3.205, 8.763, 20.636], [9.674, 6.949, 22.39], [4.423, 6.954, 22.369], [8.807, 1.592, 20.527], [8.585, 8.705, 20.885], [8.265, 5.205, 22.874], [5.962, 1.709, 20.503], [8.264, 1.705, 22.874], [0.432, 6.95, 23.968], [7.15, 6.957, 22.578], [5.673, -0.043, 23.962], [4.382, 8.707, 24.326], [6.08, 0.274, 16.202], [0.434, 3.449, 23.969], [1.894, -0.051, 22.568], [4.422, 3.452, 22.373], [4.619, 1.672, 16.482], [5.922, 0.339, 18.338], [6.901, 8.897, 16.835], [5.674, 3.456, 23.961], [5.557, 6.12, 17.823], [5.832, 5.194, 20.326], [6.822, 5.207, 24.391], [3.401, 1.722, 20.734], [1.896, 3.452, 22.571], [9.637, 8.706, 24.346], [4.351, 8.188, 13.963], [4.903, 2.488, 13.886], [1.584, 1.699, 24.386], [9.236, 8.012, 16.721], [5.674, 6.957, 23.958], [5.829, 8.907, 20.292], [4.661, 10.056, 14.908], [7.167, 5.055, 18.695], [2.055, 8.968, 18.679], [3.375, -0.055, 18.565], [3.013, 1.702, 22.854], [6.824, 1.708, 24.396], [7.146, -0.041, 22.58], [4.643, 0.08, 20.135], [6.822, 8.708, 24.392], [3.012, 5.204, 22.854], [7.252, 1.659, 18.893], [1.894, 6.952, 22.567], [8.264, 8.708, 22.872], [0.316, 8.298, 19.628], [0.972, 6.554, 15.693], [3.43, 3.436, 18.613], [4.421, -0.045, 22.373], [9.642, 1.699, 24.342], [9.672, -0.054, 22.387], [9.47, 6.99, 20.287], [4.67, 3.374, 20.228], [3.266, 7.248, 18.272], [6.474, 8.007, 14.074], [6.286, 5.266, 14.382], [1.015, 0.21, 19.49], [4.679, 10.24, 10.113], [3.222, 6.566, 13.43], [5.094, 8.587, 12.107], [6.941, 0.798, 14.329], [6.099, 3.357, 18.595], [3.253, 5.292, 16.635], [3.514, 0.489, 12.299], [2.757, 3.211, 15.188], [2.052, 5.033, 18.85], [0.684, 4.225, 17.348], [4.883, 7.153, 20.192], [7.84, 9.241, 12.622], [2.805, 0.696, 14.122], [0.515, 8.414, 14.993], [7.503, 6.908, 15.47], [4.669, 3.485, 15.71], [8.925, 8.575, 14.167], [8.006, 7.239, 18.792], [1.001, 0.972, 13.023], [1.72, 1.664, 18.212]]}, "run_times": ["melt and quench of 2 cells with the learned potential PET-MAD, 64 runs (168 atoms): 2,161 to 6,933 s each on 4 vCPUs (AMD EPYC, Intel Xeon).", "r²SCAN relaxation, 127 runs (168 atoms): 713 to 6,654 s each on 16 vCPUs (AMD EPYC, Intel Xeon).", "HSE06 single point, 4 runs (168 atoms): 959 to 1,657 s each on 16 vCPUs (AMD EPYC, Intel Xeon).", "r²SCAN relaxation, with no result as it passed its time limit: 21,604 s on 16 vCPUs (Intel Xeon)."]}